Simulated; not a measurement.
{"formula": "In2S3", "space_group": "I4_1/amd", "property": "point defect", "of": {"defect": "Mg on In's site", "site": ["In", "8e", 0, 0.25, 0.2045]}, "method": {"name": "HSE06 supercell at one k-point, with the atoms held where r²SCAN left them after a search in PBEsol, and corrected for its size", "program": "VASP 6.6.1, with our DFT code for the band gap and the permittivities, and pydefect 0.10.1 for the correction", "known_error": "Only two deep acceptors' levels were checked, which were 0.06 and 0.13 eV deeper than measured; it binds localised holes less deeply than our study in r²SCAN, by up to 2 eV in the widest gaps."}, "notes": ["Only the nearest neighbours are listed, so longer bonds may be left out.", "The remaining notes are on the crystal's structure and ground state.", "The gap in r²SCAN is typically 20 to 30% too narrow, by our tests."], "caution": "Some of these results are doubtful; see the notes after them.", "structure": {"origin_choice": 2, "cell": {"a": 7.678, "c": 32.653}, "sites": [["In", "8c", 0, 0, 0], ["In", "8e", 0, 0.25, 0.2045], ["In", "16h", 0, 0.018, 0.6679], ["S", "16h", 0, 0.0066, 0.7493], ["S", "16h", 0, 0.0118, 0.0778], ["S", "16h", 0, 0.0217, 0.4129]], "relaxed_in": "r²SCAN", "starting_structure": "a measured one from the Crystallography Open Database"}, "values": {"host_band_gap_eV": 1.87, "stable_charges": null, "transition_levels": [{"charges": "+2/-1", "above_valence_band_eV": null, "below_conduction_band_eV": null}]}, "ground_state": {"method": "r²SCAN", "program": "our DFT code", "energy_above_hull_meV_per_atom": 0, "magnetic_order": "none"}, "notes_on_the_results": {"notes": ["Charges from +3 to −1 were calculated, in a supercell of 80 atoms whose images lie 10.9 Å apart. There, at one mean-value k-point, away from Γ, VASP relaxed 18 defect structures with PBEsol, and then, with r²SCAN, the best at each charge that the defect held. A relaxation stops, often at its first step in the second functional, once it is predicted to gain under 4 meV more in the first or 8 meV in the second, and that gain is counted. One that runs out of steps may have up to 50 meV left. The size correction (after Kumagai and Oba) uses a static permittivity of 12.2 to 12.8 by axis. Of three sites it is on the one that is lowest at a charge of −1, by 0.29 and 0.34 eV in PBEsol. Its other charges were started only there, and on another site its levels may differ.", "VASP then ran HSE06 on four of the defect's structures and on the perfect cell, with the atoms held. Those are the states that were stable in r²SCAN or might become so, and the hybrid hasn't tested any other charge. The valence-band top is the perfect cell's highest level, moved by r²SCAN's step from its k-point to the true top, and the gap of 1.9 eV is HSE06's by our DFT code.", "The study in r²SCAN has these doubts. The closed shell at a charge of +1 came out unstable beside a stable open one, from whose structure it wasn't started. So a lower form or spin of it may have been missed, and its energy and levels aren't settled. By this method a hole also traps itself in the perfect crystal, by 0.33 eV, so no more than the rest of its depth binds it to the defect. The hybrid ran only on its structures, so a level beside a charge of +1 isn't settled here either.", "As the Fermi level rises through the gap, the defect's charge seems to go from +2 to −1. (+2/−1) isn't settled: at a charge of 0, the study in r²SCAN, with self-interaction taken out, traps its hole, and the hybrid binds it less than that study does, and by under 0.6 eV if at all, on a structure from that study. Whatever that state's energy, the charges +1 and −1 cross 0.34 eV above the valence-band top and 1.53 eV below the conduction-band bottom, so the acceptor level is at least that deep. The charge of +2 may not be stable at all, since the state at a charge of 0 may lie lower.", "Counting from the valence-band top, the study from r²SCAN's energies, in the same gap, has (+2/0) unsettled at 0.16 eV; (0/−1) at 0.53 eV. That study's energy at a charge of 0 isn't plain r²SCAN's, whose self-interaction tends to spread a carrier. The trapped hole's energy is taken from its orbital, as calculated in the same structure without that carrier. Not all of that study's levels are settled.", "At a charge of −1, it has 4 S at 2.47 Å, where In had 4 S at 2.49 Å. At a charge of +2, with one unpaired electron and 91% of the atoms' spin on two S, it has 4 S at 2.34 to 2.51 Å, where In had 4 S at 2.49 Å, and lies 0.7 Å off the site, and 2 S atoms have moved 1.0 Å towards the defect's site, and two S have formed a bond of 1.99 Å.", "With self-interaction taken out, the study in r²SCAN traps a hole 0.53 eV from the valence-band top, at a charge of 0. Methods can differ by half an eV or more on such a carrier, even on one structure.", "These further numbers aren't settled. A state at a charge of 0 isn't counted, since a carrier is bound less than in r²SCAN with its self-interaction taken out. If it is counted, then by HSE06's own states, at +2, +1, 0 and −1, the metastable (0/−1) lies 0.29 eV above the valence-band top, and (+2/−1) lies 0.38 eV above the valence-band top."]}, "run_times": {"this_property": ["Our DFT code, r²SCAN single point (40 atoms, 9 k-points): 25 s on 4 vCPUs (Intel Xeon Platinum 8259CL).", "Our DFT code, HSE06 single point with band energies (40 atoms, 9 k-points, bands at 1 k-point): 75 s on 32 vCPUs (AMD EPYC).", "Our DFT code, r²SCAN single point with band energies (40 atoms, 25 k-points, bands at 4 k-points): 55 s on 4 vCPUs (Intel Xeon Platinum 8259CL).", "Our DFT code, r²SCAN DFPT Γ-point phonons, permittivity and Born charges with their ground state (40 atoms, 25 k-points, further k-points of its own for the field's response): 10 s on one H100 GPU.", "pydefect, finite-size charge corrections, 26 runs: 2 to 4 s each on 4 vCPUs (AMD EPYC), summing to 80 s.", "Its runs, timed or not, include those on the perfect crystal, and the semilocal search for the defect's structures."]}}